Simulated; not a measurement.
{"formula": "CsAcCoO4", "space_group": "P2_1/m", "property": "magnetic ground state among collinear orders", "method": {"name": "r²SCAN+U (U = 2.3 eV on Co)", "program": "dft", "known_error": "On oxides and halides with a U in our tests, it told rightly whether a magnet has a net moment or is an antiferromagnet in 158 of 184, missed measured ordered moments by 0.3 μB on average, and gave an order to 10 of 11 that really have none."}, "notes": ["The moments are spins alone, and a site's is that within a sphere whose radius is about 0.4 of its atom's shortest bond.", "A label such as O1 counts that element's sites, in the structure's order.", "The values with spin–orbit coupling rest on a further run, with no atom moved and the spins started along c. All the others leave it out.", "In our tests on oxides, the gap in r²SCAN with a U missed measured ones by 0.5 eV on average, and was about as often too wide as too narrow."], "caution": "Some of these results are doubtful; see the notes after them.", "values": {"magnetic_order": "antiferromagnetic", "kind_of_order_is_decided_in_this_method": true, "net_moment_μB_per_formula_unit": 0.0, "site_moments_μB": {"Co": [2.93, -2.93], "O1": [0.4, -0.4], "O2": [0.42, -0.42], "O3": [0.35, -0.35]}, "with_spin_orbit": {"sizes_of_spin_moments_μB": {"Co": 2.93, "O": 0.38}}, "without_it_on_the_same_k_points": {"sizes_of_spin_moments_μB": {"Co": 2.93, "O": 0.38}}, "list_of_orders": [{"order": "the ground state's order (spins opposed in half of the Co–Co pairs at 4.72 Å, half at 5.32 Å, half at 6.11 Å and none at 6.20 Å)", "energy_meV_per_magnetic_atom": -5.2}, {"order": "spins opposed in half of the Co–Co pairs at 4.72 Å, half at 5.32 Å, half at 6.11 Å and all at 6.20 Å", "energy_meV_per_magnetic_atom": -4.1}, {"order": "spins opposed in none of the Co–Co pairs at 4.72 Å, all at 5.32 Å, none at 6.11 Å and all at 6.20 Å", "energy_meV_per_magnetic_atom": -2.5}, {"order": "spins opposed in none of the Co–Co pairs at 4.72 Å, all at 5.32 Å, all at 6.11 Å and all at 6.20 Å", "energy_meV_per_magnetic_atom": -2.2}, {"order": "parallel spins", "energy_meV_per_magnetic_atom": 0}, {"order": "spins opposed in all of the Co–Co pairs at 4.72 Å, all at 5.32 Å, all at 6.11 Å and none at 6.20 Å", "energy_meV_per_magnetic_atom": 2.2}]}, "structure": {"cell": {"a": 6.199, "b": 5.858, "c": 8.138, "beta": 106.1}, "sites": [["Cs", "2e", 0.2219, 0.25, 0.4328], ["Co", "2e", 0.728, 0.25, 0.8322], ["Ac", "2e", 0.2655, 0.25, 0.9435], ["O", "2e", 0.9105, 0.25, 0.6982], ["O", "2e", 0.9112, 0.25, 0.0465], ["O", "4f", 0.4602, 0.5126, 0.1821]], "relaxed_in": "r²SCAN+U (U = 2.3 eV on Co)", "starting_structure": "a calculated one from the Alexandria database"}, "ground_state": {"method": "r²SCAN+U", "program": "dft", "energy_above_hull_meV_per_atom": 74}, "notes_on_the_results": {"notes": ["By their coarse meshes of k-points, the list's energies can be several meV off.", "Spins are opposed in half of the Co–Co pairs at 4.72 Å and in half at 5.32 Å. The spins form alternating (012) layers, 3.3 Å apart.", "This is the lowest state found from 11 collinear starts. The list's distances and energies, per Co, are from rougher runs with fewer k-points, on the structure relaxed from parallel spins. With the full k-points, and relaxed only where that promised a gain, this state lies 5.2 meV per Co below parallel spins. Relaxing this order promised next to no gain, so its structure is the one to which the parallel start relaxed. The list leaves out further states, from −0.1 up."]}}